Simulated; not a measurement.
{"formula": "Hf4AuInC2", "space_group": "P-6m2", "property": "relaxed structure and formation energy", "method": {"name": "r²SCAN", "program": "dft", "known_error": "On alloys and other crystals with few anions or none in our tests, it missed measured formation enthalpies by 0.05 eV per atom and volumes by 1.5% on average. Its competing phases and elements may have used any of our builds. Put on one zero, their energies agreed within 0.13 meV per atom in nine of ten, but about one magnetic run in fifty ended in another state."}, "notes": ["A learned potential took the relaxation's first steps, and DFT finished it. No distortion of lower symmetry was looked for, except any that an order of spins or orbitals brings, so the crystal may be unstable against one.", "The values with spin–orbit coupling rest on a further run, with no atom moved. All the others leave it out.", "The hull is built from a list of measured and predicted phases of these elements, in the same method. Most of those were relaxed by a learned potential and then loosely by DFT, which in a few left the potential's cell as it was.", "In our tests the cohesive energies of 22 transition metals missed by 0.4 eV per atom on average, and a compound carries its elements' errors in proportion.", "The states at the Fermi level are averaged over about 0.1 eV.", "A label such as Hf1 counts that element's sites, in the structure's order.", "Our list of phases has no other structure of this formula, so none was compared."], "structure": {"cell": {"a": 3.296, "c": 14.435}, "sites": [["Hf", "2g", 0, 0, 0.328], ["Hf", "2h", "1/3", "2/3", 0.1547], ["Au", "1a", 0, 0, 0], ["In", "1d", "1/3", "2/3", 0.5], ["C", "2i", "2/3", "1/3", 0.2438]], "relaxed_in": "r²SCAN", "before_relaxation": {"source": "a calculated one from the Open Quantum Materials Database", "space_group": "P-6m2", "cell": {"a": 3.304, "c": 14.522}, "sites": [["Hf", "2g", 0, 0, 0.328], ["Hf", "2h", "1/3", "2/3", 0.1559], ["Au", "1a", 0, 0, 0], ["In", "1d", "1/3", "2/3", 0.5], ["C", "2i", "2/3", "1/3", 0.2441]]}}, "values": {"formation_energy_eV_per_atom": -0.793, "energy_above_hull_meV_per_atom": 55, "cohesive_energy_eV_per_atom": 6.6, "band_gap_eV": 0.0, "states_at_fermi_level_per_eV_per_atom": 0.62, "unenhanced_sommerfeld_coefficient_mJ_per_K2_per_mol_of_atoms": 1.45, "density_g_per_cm3": 12.83, "volume_Å3_per_atom": 16.98, "magnetic_order": "none", "formation_energy_with_spin_orbit_eV_per_atom": -0.802, "band_gap_with_spin_orbit_eV": 0.0, "states_at_fermi_level_with_spin_orbit_per_eV_per_atom": 0.59, "dimensions_of_bonding": 3, "is_polar": false, "nearest_neighbours_Å": {"Hf–C": 2.26, "Hf–Au": 2.93, "Hf–In": 3.13}, "neighbours": {"Hf1": "3 C at 2.26 Å, 3 In at 3.13 Å and 9 Hf (3 at 3.14 and 6 at 3.30 Å)", "Hf2": "3 C at 2.30 Å, 3 Au at 2.93 Å and 9 Hf (3 at 3.14 and 6 at 3.30 Å)", "Au": "6 Hf at 2.93 Å and 6 Au at 3.30 Å [anticuboctahedron]", "In": "6 Hf at 3.13 Å and 6 In at 3.30 Å [anticuboctahedron]", "C": "6 Hf (3 at 2.26 and 3 at 2.30 Å) [CHf₆ octahedron, angles 87 to 94°]"}, "lowest_mixture_of_other_formulas": [{"formula": "Hf3InC2", "space_group": "P6_3/mmc", "share_of_atoms": 0.75, "formation_energy_eV_per_atom": -0.935, "structure_is_from": "Alexandria"}, {"formula": "HfAu", "space_group": "P4/nmm", "share_of_atoms": 0.25, "formation_energy_eV_per_atom": -0.584, "structure_is_from": "the Materials Project"}], "energy_above_that_mixture_meV_per_atom": 55}, "notes_on_the_results": {"notes": ["Through its 3 C, each Hf shares edges with 3 Hf, and corners with 9 Hf (Hf–C–Hf 92 to 179°). That count leaves out Au and In.", "The formation energy is relative to hcp Hf, fcc Au, tetragonal In and graphite.", "Weak moments appear on a coarse mesh of k-points, but not on the finest."]}, "run_times": {"relaxation_and_ground_state": ["The learned potential PET-MAD, first guess at the structure, which DFT may not use (8 atoms): 22 s on 4 vCPUs (AMD EPYC).", "r²SCAN single point, 9 runs (8 atoms): from 11 s (363 k-points, light settings) to 95 s (900 k-points, spin-polarised) on 4 vCPUs (AMD EPYC), summing to 4.7 min.", "r²SCAN single point, 3 runs (16 atoms, spin-polarised, light settings): from 19 s (242 k-points) to 37 s (288 k-points) on 16 vCPUs (AMD EPYC), summing to 90 s.", "r²SCAN relaxation, 2 runs (8 atoms): 17 s (900 k-points, 4 steps) and 21 s (363 k-points, spin-polarised, 6 steps) on 16 vCPUs (AMD EPYC).", "r²SCAN single point with band energies (8 atoms, 432 k-points, bands at 150 k-points): 30 s on 4 vCPUs (AMD EPYC).", "r²SCAN single point with density of states (8 atoms, 162 k-points, 1,296-point k-mesh for the density of states): 18 s on 4 vCPUs (AMD EPYC).", "r²SCAN+SOC single point with density of states (8 atoms, 162 k-points, 1,296-point k-mesh for the density of states): 28 s on 16 vCPUs (AMD EPYC).", "Together these used 65 vCPU-minutes."]}}